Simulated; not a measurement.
{"formula": "RbCeTe2", "space_group": "R-3m", "property": "surface energy and band edges", "of": {"face": "(1 0 -1 1)", "termination": "half a plane of Rb, with Te at 0.94 Å beneath it as cut"}, "method": {"name": "r²SCAN+rVV10 on a slab", "program": "dft", "known_error": "Magnets with a gap are untested, and on ten faces of other crystals ionisation energies were on average 0.8 eV too low in r²SCAN and 0.4 eV off in HSE06, and up to 1.7 and 1.1 too low."}, "notes": ["The slab was started in the crystal's magnetic order, and no other was tried at the face.", "Its f electrons can settle in other orbitals than the crystal's, which isn't checked directly. In our tests that moved a metal's surface energy by about 0.1 J/m², and made an oxide's far too high.", "The band edges are the crystal's own, and leave out the face's states in the gap.", "The moments are sizes, for each element's outermost atoms, however deep those lie. Each is within a sphere whose radius is about 0.4 of its atom's shortest bond, so a change in that bond at the face changes the value by that alone.", "The cut leaves half of one plane on each side, and a face that ends in a whole plane can have very different values.", "The cut breaks 7.5 Rb–Te (3.65 Å) and 5.0 Ce–Te (3.21 Å) bonds per nm², for the two new faces together.", "The slab's atoms weren't shaken in DFT, so any distortion that orders the orbitals at the face may have been missed. In our tests with a U on six faces whose ions have a choice of orbitals, shaking lowered two surface energies, by 12 and 23%.", "The slab is bare and stoichiometric. A learned potential (PET-OMat) chose its cut and starting positions, from which r²SCAN+rVV10 relaxed it, with its middle held. A reconstruction may have been missed.", "The values leave out spin–orbit coupling.", "The remaining notes are on the crystal's structure and ground state.", "r²SCAN leaves the 4f electron of trivalent Ce at the Fermi level, which can make an insulator a metal. A partly filled 4f shell has several states in r²SCAN, and a calculation can end in one that is up to 0.1 eV per atom above the lowest.", "r²SCAN+rVV10 can choose the wrong magnetic order, or give one to a crystal that really has none."], "caution": "Some of these results are doubtful; see the notes after them.", "values": {"surface_energy_J_per_m2": 0.53, "ionisation_energy_eV": 3.67, "electron_affinity_eV": 2.66, "gap_at_face_eV": 0.87, "filled_surface_states_above_valence_top_eV": 0.14, "tensile_surface_stress_averaged_over_directions_N_per_m": 0.3, "outer_atoms_move_out_from_slab_middle_A": {"Rb": 0.04}, "moment_within_spheres_of_topmost_atoms_μB": {"Ce": 1.04}, "their_moment_within_spheres_in_the_crystal_μB": {"Ce": 1.04}}, "structure": {"cell": {"a": 4.672, "c": 25.226}, "sites": [["Rb", "3a", 0, 0, 0], ["Ce", "3b", 0, 0, 0.5], ["Te", "6c", 0, 0, 0.236]], "relaxed_in": "r²SCAN+rVV10", "starting_structure": "a measured one from the Crystallography Open Database", "slab": {"atoms": 48, "thickness_A": 24.0, "surface_cell": {"a": 8.83, "b": 9.34, "gamma": 74.7}}}, "ground_state": {"method": "r²SCAN+rVV10", "program": "dft", "energy_above_hull_meV_per_atom": 0, "magnetic_order": "antiferromagnetic"}, "notes_on_the_results": {"notes": ["Those differ slightly, which adds to the error of any difference between the runs, and can by itself fail a check.", "A calculation of the band edges in HSE06 failed.", "The remaining notes are on the crystal's structure and ground state.", "Beside the open 4f shell of trivalent Ce, the gap in r²SCAN+rVV10 usually opens at the 4f levels, and one of this size was typically a third of HSE06's in our tests."]}, "run_times": {"this_property": ["The learned potential PET-OMat, first guess at the structure, which DFT may not use (8 atoms): 11 s on 4 vCPUs (AMD EPYC).", "The learned potential PET-OMat, screening and relaxations of candidate slabs, 3 runs (at most 96 atoms): from 26 s (1 face) to 4.8 min (13 faces) on 16 vCPUs (AMD EPYC), summing to 5.8 min.", "r²SCAN+rVV10 relaxation in a fixed cell (32 atoms, 4 k-points, spin-polarised, cell with vacuum, 4 steps): 6 s on one H100 GPU.", "r²SCAN+rVV10 relaxation in a fixed cell, 3 runs (spin-polarised, cell with vacuum): from 80 s (48 atoms, 4 k-points, 5 steps) to 6.2 min (48 atoms, 9 k-points, 4 steps) on 16 vCPUs (AMD EPYC), summing to 9.0 min.", "r²SCAN+rVV10 single point (32 atoms, 6 k-points, spin-polarised, cell with vacuum): 5 s on one H100 GPU.", "r²SCAN+rVV10 single point, 3 runs (spin-polarised): from 32 s (8 atoms, 96 k-points) to 56 s (16 atoms, 60 k-points) on 4 vCPUs, summing to 2.3 min.", "r²SCAN+rVV10 single point, 5 runs (spin-polarised, cell with vacuum): from 43 s (32 atoms, 4 k-points) to 6.8 min (48 atoms, 12 k-points) on 16 vCPUs, summing to 12 min.", "r²SCAN+rVV10 single point with band energies, 2 runs (48 atoms, spin-polarised, cell with vacuum): 2.5 min (6 k-points, bands at 14 k-points) and 5.8 min (12 k-points, bands at 17 k-points) on 16 vCPUs (AMD EPYC).", "HSE06 single point with band energies (8 atoms, 30 k-points, bands at 3 k-points, spin-polarised): 3.6 min on 16 vCPUs (AMD EPYC).", "r²SCAN+rVV10 single point with band energies (8 atoms, 30 k-points, bands at 1 k-point, spin-polarised): 77 s on 4 vCPUs (Intel Xeon).", "r²SCAN+rVV10 single point with band energies (24 atoms, 24 k-points, bands at 22 k-points, spin-polarised, cell with vacuum): 49 min on 32 vCPUs (AMD EPYC).", "HSE06 single point, with its SCF unconverged, 4 runs (32 atoms, 4 k-points, spin-polarised, cell with vacuum): 10 to 20 min each on 32 vCPUs, summing to 54 min.", "r²SCAN+rVV10 relaxation in a fixed cell, with its SCF unconverged (16 atoms, 8 k-points, spin-polarised, cell with vacuum): 11 min on 4 vCPUs (AMD EPYC 9R45).", "r²SCAN+rVV10 relaxation in a fixed cell, with its SCF unconverged (24 atoms, 15 k-points, spin-polarised, cell with vacuum): 9.8 min on 16 vCPUs (AMD EPYC).", "r²SCAN+rVV10 relaxation in a fixed cell (16 atoms, 8 k-points, spin-polarised, cell with vacuum, 4 steps): 15 min on 16 vCPUs (AMD EPYC).", "r²SCAN+rVV10 relaxation in a fixed cell (24 atoms, 15 k-points, spin-polarised, cell with vacuum, 2 steps): 21 min on 32 vCPUs (AMD EPYC).", "r²SCAN+rVV10 single point (16 atoms, 24 k-points, spin-polarised, cell with vacuum): 7.5 min on 16 vCPUs (AMD EPYC).", "r²SCAN+rVV10 single point (24 atoms, 24 k-points, spin-polarised, cell with vacuum): 27 min on 32 vCPUs (AMD EPYC).", "r²SCAN+rVV10 single point, with its SCF unconverged (24 atoms, 24 k-points, spin-polarised, cell with vacuum): 13 min on 16 vCPUs (AMD EPYC).", "r²SCAN+rVV10 single point with band energies, with its SCF unconverged (24 atoms, 24 k-points, bands at 22 k-points, spin-polarised, cell with vacuum): 15 min on 16 vCPUs (AMD EPYC).", "Together these used 108 vCPU-hours and 10 s of an H100.", "These runs were for 3 cuts of its faces together."]}}